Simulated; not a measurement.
{"formula": "La6IrP2S3", "space_group": "C2/m", "property": "optical response and colour of a metal", "method": {"name": "r²SCAN+rVV10", "program": "dft", "known_error": "In our tests on 21 metals, its reflectance near 633 nm missed the measured one by 4 percentage points in the median, but by 19 to 28 in copper, TiN and AuAl₂, and in an earlier test by 38 in VN."}, "notes": ["The spectrum is that of independent particles, without local fields or spin–orbit coupling. The free electrons' damping isn't calculated, but taken as 0.1 eV. The transitions between bands are smeared by 0.1 eV, and their lifetimes, which would smooth peaks and dips, are left out.", "A reflectance is a flat surface's at normal incidence, and the colour is that of its mirror reflection in daylight. They and ε are means over polarisations. The film is free-standing and has that mean ε, and the sunlight is AM1.5G. The sphere is far smaller than the wavelength, and a value for a range is a mean over photon energy. The dip is the lowest clear local minimum from 390 to 750 nm, and its place is only rough.", "r²SCAN+rVV10 misplaces the f levels of La, so the transitions from or to them are unreliable.", "The lowest plasmon is taken as the first energy at which ε₁ rises through zero with an ε₂ under 2, or under 5 if that zero is sharp. The strongest peak of energy loss can lie far higher. Over 8 eV ε₁ often grazes zero, so the plasmon can be many eV wide, and another zero could have counted. Its energy hasn't been tested against measurement."], "values": {"unscreened_plasma_energy_of_free_electrons_eV": 2.17, "least_unscreened_plasma_energy_over_polarisations_eV": 1.46, "polarisation_of_plasmon_and_onset": "in the direction in which the crystal conducts best", "lowest_plasmon_eV": 12.02, "interband_onset_eV": null, "reflectance_percent": {"450 nm": 33, "550 nm": 29, "633 nm": 21, "650 nm": 19}, "permittivity_at_633_nm": {"ε1": 6.9, "ε2": 2.1}, "dip_in_reflectance": {"wavelength_nm": 740, "reflectance_percent": 12}, "interband_ε2": {"0.5 eV": 40, "0.75 eV": 23, "1 eV": 11, "1.25 eV": 7.0, "1.5 eV": 3.6, "2 eV": 2.3, "3 eV": 9.0, "5 eV": 7.5}, "colour_CIELAB": {"L*": 60, "a*": -5, "b*": -7, "C*": 8}, "sunlight_absorbed_by_an_opaque_piece_percent": 63, "daylight_through_a_10_nm_film_percent": 58, "width_of_hyperbolic_range_eV": 0.0, "absorption_of_a_small_sphere_in_water_um2_per_um3": {"400 to 700 nm": 9.0, "700 to 1350 nm": 16}, "mean_interband_ε2_from_800_to_2500_nm": 15}, "structure": {"cell": {"a": 18.281, "b": 4.191, "c": 8.495, "beta": 103.32}, "sites": [["La", "4i", 0.1612, 0, 0.0853], ["La", "4i", 0.1685, 0, 0.5817], ["La", "4i", 0.4996, 0, 0.7561], ["Ir", "2a", 0, 0, 0], ["P", "4i", 0.3339, 0, 0.6642], ["S", "2c", 0, 0, 0.5], ["S", "4i", 0.3306, 0, 0.166]], "relaxed_in": "r²SCAN+rVV10", "starting_structure": "a calculated one from the Alexandria database"}, "ground_state": {"method": "r²SCAN+rVV10", "program": "dft", "energy_above_hull_meV_per_atom": 38, "magnetic_order": "none"}, "notes_on_the_results": {"notes": ["The free electrons' plasma energy is 2.17 eV (2.6 along b, 2.2 along c and 1.5 perpendicular to the bc plane). The plasmon is given for light polarised in the direction in which the crystal conducts best. That polarisation's ε₁ first rises through zero at 1.45 eV, but with an ε₂ of 3.4 that is too damped to count as a plasmon. With such a loss a zero counts only if its width is under a fifth of its energy, and this one's width is 0.51 eV. The lowest zero that is sharp, or has little loss, is the plasmon at 12.02 eV.", "Up to 8 eV, the mean ε₂ of the transitions between bands has local peaks of 9.0 at 3.0 eV and 9.3 at 4.2 eV. For light polarised in the direction in which the crystal conducts best, the ε₂ of the transitions between bands is already over 1 at 0.3 eV, the lowest energy that is looked at, so no onset is given. A clear window, in which it stays under 1 just above the plasmon, is looked for only where the plasmon lies under 5 eV.", "At 633 nm, depending on the polarisation, the reflectance runs from 18 to 25%, a contrast of 7 points.", "Between 0.5 and 5 eV, a small sphere of it in water absorbs with its most prominent peak at 1.48 eV, where its cross-section for each volume is 26 μm² per μm³ and ε is −1.4 + 3.7i for the polarisation that absorbs most. By 5 eV that cross-section has risen further, to 45. The sphere's plasmon needs ε₁ near −3.5 and a small ε₂.", "From 0.3 eV, the lowest energy that is looked at, to 0.67 eV, ε₁ is negative for one polarisation and positive for another, and that is the widest of several such stretches. But to count as hyperbolic it has to be larger in size than ε₂ in both, and no such range is 0.05 eV wide. Within that stretch it comes nearest at 0.51 eV, where ε is −33 + 36i along b and 9.7 + 45i nearly perpendicular to the bc plane."]}, "run_times": {"this_property": ["r²SCAN+rVV10 single point with independent-particle optics (12 atoms, 192 k-points, 96-point k-mesh for the optics, 220 bands, k·p interpolation between the k-points): 40 s on 16 vCPUs (AMD EPYC)."]}}